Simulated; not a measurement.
{"formula": "CuGeO3", "space_group": "P-1", "property": "electric field gradients and quadrupole couplings", "method": {"name": "r²SCAN+U (U = 3 eV on Cu)", "program": "dft", "known_error": "In our tests on 74 crystals, none a known magnet or with a U, 83 quadrupole couplings lay typically 10% from the measured ones, but small ones can be far off, and in four salts with nearly degenerate d orbitals Fe's Mössbauer splittings were mostly 1.6 to 3 times too large."}, "notes": ["The gradients are for atoms at rest. Vzz is the tensor's principal value of largest size. A coupling is the size of eQVzz/h, for the isotope's tabulated quadrupole moment Q (Stone, IAEA, INDC(NDS)-0833, 2021). A site's number counts its element's sites in the structure's order.", "The gradients are those of the magnetic state, whose order, uneven filling of the orbitals or slight distortion can give a site a gradient or an asymmetry that the structure's symmetry forbids. Where it makes a site's atoms differ, the largest is given. An NQR line leaves out the hyperfine field of that order, which would split it.", "The remaining notes are on the crystal's structure and ground state.", "In our tests on ten oxides and oxychlorides of divalent Cu, the gap in r²SCAN with a U missed measured ones by 0.4 eV on average, and was from 1.0 too narrow to 0.4 too wide.", "r²SCAN+U can choose the wrong magnetic order, or give one to a crystal that really has none."], "caution": "Some of these results are doubtful; see the notes after them.", "values": {"sites": {"Cu1": {"Vzz_1e21_V_per_m2": -19.1, "asymmetry": 0.08, "Vzz_axis": "at 85° to its shortest bond (to O)", "isotope": "63Cu", "quadrupole_coupling_size_MHz": 102, "highest_NQR_line_MHz": 50.9}, "Cu2": {"Vzz_1e21_V_per_m2": -16.3, "asymmetry": 0.15, "Vzz_axis": "at 88° to its shortest bond (to O)", "isotope": "63Cu", "quadrupole_coupling_size_MHz": 86.7, "highest_NQR_line_MHz": 43.5}, "Ge1": {"Vzz_1e21_V_per_m2": -6.29, "asymmetry": 0.85, "isotope": "73Ge", "quadrupole_coupling_size_MHz": 29.8, "highest_NQR_line_MHz": 4.66}, "Ge2": {"Vzz_1e21_V_per_m2": -11.2, "asymmetry": 0.52, "isotope": "73Ge", "quadrupole_coupling_size_MHz": 53.1, "highest_NQR_line_MHz": 8.66}, "O1": {"Vzz_1e21_V_per_m2": 11.3, "asymmetry": 0.68, "isotope": "17O", "quadrupole_coupling_size_MHz": 6.98, "highest_NQR_line_MHz": 1.95}, "O2": {"Vzz_1e21_V_per_m2": -12.0, "asymmetry": 0.56, "isotope": "17O", "quadrupole_coupling_size_MHz": 7.41, "highest_NQR_line_MHz": 2.11}, "O3": {"Vzz_1e21_V_per_m2": 8.81, "asymmetry": 0.63, "isotope": "17O", "quadrupole_coupling_size_MHz": 5.45, "highest_NQR_line_MHz": 1.53}, "O4": {"Vzz_1e21_V_per_m2": -9.8, "asymmetry": 0.99, "isotope": "17O", "quadrupole_coupling_size_MHz": 6.06, "highest_NQR_line_MHz": 1.61}, "O5": {"Vzz_1e21_V_per_m2": 9.03, "asymmetry": 0.68, "isotope": "17O", "quadrupole_coupling_size_MHz": 5.59, "highest_NQR_line_MHz": 1.56}, "O6": {"Vzz_1e21_V_per_m2": 10.3, "asymmetry": 1.0, "isotope": "17O", "quadrupole_coupling_size_MHz": 6.4, "highest_NQR_line_MHz": 1.69}}}, "structure": {"cell": {"a": 5.114, "b": 6.318, "c": 7.264, "alpha": 86.56, "beta": 76.6, "gamma": 82.1}, "sites": [["Cu", "2i", 0.2452, 0.0915, 0.3994], ["Cu", "2i", 0.25, 0.7203, 0.7646], ["Ge", "2i", 0.2057, 0.61, 0.2875], ["Ge", "2i", 0.274, 0.1976, 0.8951], ["O", "2i", 0.0983, 0.1425, 0.1195], ["O", "2i", 0.0951, 0.4257, 0.7894], ["O", "2i", 0.1237, 0.8032, 0.462], ["O", "2i", 0.3735, 0.3743, 0.3609], ["O", "2i", 0.3775, 1.0044, 0.7218], ["O", "2i", 0.424, 0.7064, 0.0845]], "relaxed_in": "r²SCAN+U (U = 3 eV on Cu)", "starting_structure": "a calculated one from the Alexandria database"}, "ground_state": {"method": "r²SCAN+U", "program": "dft", "energy_above_hull_meV_per_atom": 39, "magnetic_order": "antiferromagnetic", "kind_of_order_is_decided_in_this_method": false}, "notes_on_the_results": {"notes": ["By Löwdin's projections, Cu1's d orbitals hold 9.24 electrons, and dxy + dx²−y² − (dxz + dyz)/2 − dz² is −0.70, with z along the axis of Vzz; Cu2's d orbitals hold 9.24 electrons, and dxy + dx²−y² − (dxz + dyz)/2 − dz² is −0.67, with z along the axis of Vzz. These counts move charge from anions to cations, so they compare only between sites with like neighbours, and to about 0.03 electron. A positive imbalance makes Vzz more positive, but uneven p orbitals, which aren't counted, often outweigh it.", "Where the asymmetry is near 1, Vzz's sign and axis say little.", "The remaining notes are on the crystal's structure and ground state.", "Another structure of this formula, a measured one (COD 1539510) in space group Pmma, lies 20 meV per atom below the crystal.", "The magnetic order is undecided, since the lowest states are too close to rank with confidence.", "The electrons with a U may settle in several states, and this is the lowest that a search found in this cell."]}, "run_times": {"this_property": ["r²SCAN+U single point with electric field gradients (40 atoms, 96 k-points, spin-polarised): 2.5 min on 16 vCPUs (AMD EPYC).", "r²SCAN+U single point (40 atoms, 96 k-points, spin-polarised): 2.9 min on 16 vCPUs (AMD EPYC).", "Together these used 87 vCPU-minutes."]}}